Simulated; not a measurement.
{"formula": "Mg8Au2Ga", "space_group": "Immm", "property": "orbital make-up of the electronic states", "method": {"name": "r²SCAN, with Löwdin's projections of the states", "program": "our DFT code", "known_error": "In our tests on 61 crystals, our DFT code and VASP agreed within 0.05 eV on a centre and 1 point on a share nine times in ten, but another choice of orbitals often changes a share by 10 to 60% of itself, and typically moves a centre by 0.1 eV, or by 0.3 for an early metal's d and 0.7 for a metal's p."}, "notes": ["Our DFT code projects the states on free atoms' orbitals, made orthogonal by Löwdin's method, and our own script averages over energy, so counts and shares are approximate.", "A shell's centre is the mean energy of the middle 80% of its filled states, over all its element's atoms, and its marks are the means around their 10% and 90% points. Its count includes its share of the bonds, so a formally empty shell has one too.", "Energies are from the Fermi level, and states are counted down to −12 eV, or −17 for Ga 4s and Ga 4p. A shell may have gaps between its marks, so its centre is a mean and needn't be a level. Weight in a distant band can pull a mark far out, and the centre too.", "Densities of states are of both spins, and are converged to about 5%, except beside narrow peaks and in dips. Those at the Fermi level are averaged over about 0.1 eV, so beside a steep edge they take in its tail.", "These states are calculated without spin–orbit coupling, which would split Au 5d."], "caution": "Some of these results are doubtful; see the notes after them.", "values": {"filled_shells": {"Au 5d": {"electrons_per_atom": 9.8, "centre_eV": -5.27, "lower_mark_eV": -5.6, "upper_mark_eV": -4.8}, "Ga 4s": {"electrons_per_atom": 1.7, "centre_eV": -6.3, "lower_mark_eV": -8.2, "upper_mark_eV": -2.4}, "Ga 4p": {"electrons_per_atom": 3.9, "centre_eV": -2.45, "lower_mark_eV": -5.0, "upper_mark_eV": -0.6}}, "states_at_the_fermi_level_per_eV_per_atom": 0.28, "mean_states_per_eV_per_atom_in_ranges_from_the_fermi_level": {"−1.5 to 0 eV": 0.33, "−0.3 to 0 eV": 0.31, "0 to 0.3 eV": 0.26, "0 to 1.5 eV": 0.27}, "shares_at_the_fermi_level_percent": {"Ga 4p": 18, "Au 5d": 2, "Ga 4s": 1, "the rest": 78}, "states_at_the_fermi_level_per_eV_per_atom_of_its_element": {"Au 5d": 0.027, "Ga 4s": 0.045, "Ga 4p": 0.56}}, "structure": {"cell": {"a": 4.549, "b": 6.93, "c": 13.675}, "sites": [["Mg", "4g", 0, 0.2897, 0], ["Mg", "4i", 0, 0, 0.1622], ["Mg", "8l", 0, 0.2271, 0.3417], ["Au", "4j", 0.5, 0, 0.3193], ["Ga", "2b", 0, 0.5, 0.5]], "relaxed_in": "r²SCAN", "starting_structure": "a calculated one from the Alexandria database"}, "ground_state": {"method": "r²SCAN", "program": "our DFT code", "energy_above_hull_meV_per_atom": 32, "magnetic_order": "none"}, "notes_on_the_results": {"notes": ["Within 1.5 eV of the Fermi level the density of states, per eV and atom and averaged over about 0.1 eV, is highest (0.38) at −1.15 eV. Within 1.5 eV of the Fermi level it is lowest (0.25) at +0.80 eV.", "The rest of the states lies in shells that aren't named, such as most elements' outer s, or in no orbital, as between the atoms. At the Fermi level it is so large that the named shells are a poor description. Most metals' empty p shells aren't projected on, so their neighbours' counts and shares take in part of that weight."]}, "run_times": {"this_property": ["Our DFT code, r²SCAN single point with density of states (11 atoms, 8×8×8 k-mesh, 15×15×15 k-mesh for the density of states): 47 s on 16 vCPUs (AMD EPYC)."]}}